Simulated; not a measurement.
{"material": "amorphous Sc₀.₈Al₀.₂O₁.₅ on Ge", "family": "amorphous insulators on silicon, germanium and other cubic channels", "design": {"channel": "Ge", "host": "Sc", "guest": "Al", "share": 0.2, "nitrogen": 0}, "what": "band alignment of amorphous Sc₀.₈Al₀.₂O₁.₅ and Ge(001), as the mean of 10 stacks", "method": "A stack is periodic, with two abrupt interfaces on Ge(001), and has no native oxide, interlayer or hydrogen. No fixed charge is added. The insulator has just enough extra anions to take the electrons of the faces' cut bonds. The insulator was melted and quenched between the faces by the learned potential PET-MAD, with every mass set to 25 u, under restraints that keep the channel whole, its back bonds free of anions, the anions apart and the film unpolarised. Then r²SCAN relaxed it for up to about eight steps at one k-point, with the channel's inner planes held, and lined up the two sides by the potentials at their atoms. The insulator's edges are medians over 6 cells of the glass alone, which PET-MAD quenched and r²SCAN relaxed. They are from PBE0 with 1/ε∞ of exact exchange, in one snapshot of PET-MAD's zero-point and 300 K vibrations. The channel's edges are HSE06's at r²SCAN's lattice, with the valence edge raised as spin–orbit coupling raises r²SCAN's. The code is our DFT code, but for the channel's lattice and spin–orbit shift and the glass's ε∞, which are VASP's. VASP is version 6.6.1, in our patched build r9 for the channel, and our patched build r10 for the permittivity. Stacks and cells of the glass are tested by their structures, with limits of our own, and those that fail are left out of the means. A stack fails if no chain of bonds leads through its insulator, if it holds a molecule of N₂, or if it partly crystallised. A cell of the glass fails for either of the last two reasons, and also counts as partly crystallised if neighbouring cations' bond-order vectors q₆ overlap by over 0.5 on average. One with a bond between two anions is also run in r²SCAN on 2×2×2 k-points, and fails unless it has a gap of at least 0.5 eV there. Any that fail several tests are counted under only one. The method's own check against measurements was made without these tests. PET-MAD gives forces in two ways, as the gradient of its energy and by a quicker direct prediction, which needn't agree with it. The glass alone was quenched with the gradient. The stacks, and the glasses in the method's own check against measurements, were quenched with the direct forces. On average, the middles of the stacks' films are 91% as dense as the glass. In 1 of the 10 stacks that count, the potential bends inside the channel as if that had lost electrons to the film. The optical permittivity is from r²SCAN in VASP.", "check_against_measurements": {"summary": "This method failed its check, against internal photoemission from one group on 12 channels and photoemission from seven groups on silicon. Between channels, a change in the insulator's conduction edge over the channel's valence edge was 0.68 eV off (root mean square), where 0.5 was allowed and predicting no change gives 0.70. A change of insulator was 0.69 eV off for electrons, against 0.64, and 0.87 for holes, against 0.92. Without silica, both were about twice as far off as predicting no change. Against internal photoemission, the conduction edges of insulators other than silica lay 0.5 eV too low on silicon, on average, and 0.5 eV too high on germanium. Barriers for holes were 0.7 eV too high on average, and Al₂O₃'s and HfO₂'s on silicon 0.9 to 2.3 eV too high. Nine of the alloy channels weren't compared, SiGe among them. The channel's gap, which the barrier for electrons subtracts, is unchecked, as are the density, the permittivity and the bonds.", "properties": {}}, "caveats": ["The potential feels no long-range field, and it sets where the ions near the interface end up, and so the interface's dipole. Melting eight pairs again in r²SCAN moved their mean barriers by up to 0.7 eV, and the standard errors leave that out.", "A stack has a gap if r²SCAN gives it over 0.3 eV at its one k-point. The others are averaged in, and the mean is unsound if they are the majority.", "By our own rule, a cell is partly crystallised if its cations' strongest Bragg peak is over half a perfect crystal's. Glassy ones have 0.15 to 0.4 of it, and some lie between.", "The hybrid's gaps of these glasses can miss those of real films by about 2 eV either way. Silica's is 9.9 eV against a measured 8.9 (Afanas'ev and Stesmans, 2000)."], "percent_of_stacks_with_a_gap": 90.0, "channel_gap_ev": 0.618, "values": {"electron_barrier_ev": 2.839, "hole_barrier_ev": 2.678, "insulator_gap_ev": 6.135, "density_g_cm3": 3.555, "optical_permittivity": 3.908}, "standard_errors_of_sampling": {"electron_barrier_ev": 0.097, "hole_barrier_ev": 0.099, "insulator_gap_ev": 0.085, "density_g_cm3": 0.033, "optical_permittivity": 0.033}, "standard_deviation_between_stacks_ev": 0.26, "with_the_glass_edges_from": {"r2scan": {"electron_barrier_ev": 2.164, "hole_barrier_ev": 1.676}, "hse06": {"electron_barrier_ev": 2.656, "hole_barrier_ev": 2.375}, "dielectric_dependent_pbe0_at_rest": {"electron_barrier_ev": 3.027, "hole_barrier_ev": 2.801}}, "tests_of_the_structures": {"stacks": {"calculated": 10, "passed": 10}, "cells_of_the_glass": {"calculated": 6, "passed": 6}}, "definitions": "The barrier for holes is the channel's valence edge less the insulator's, and that for electrons is the insulator's conduction edge less the channel's. By our own rule, the glass's valence edge passes over one filled level for every 20 anions, which in oxides usually puts it 0.2 to 0.7 eV under the highest, and with nitrogen can put it further. Its conduction edge passes over up to as many empty levels that are spread over fewer than ten atoms.", "run_times": ["r²SCAN and HSE06 on the channel's crystal in our DFT code (8 atoms): 44 s on 16 vCPUs (Intel Xeon).", "melt and quench of the insulator on the channel with PET-MAD, 10 runs (239 atoms): 478 to 1,425 s each on 16 vCPUs (AMD EPYC, Intel Xeon).", "r²SCAN relaxation of the stack in our DFT code, 10 runs (239 atoms): 214 to 675 s each on 16 vCPUs (AMD EPYC, Intel Xeon).", "melt, quench and vibrations of the glass with PET-MAD, on its energy's gradient, 6 runs (110 atoms): 2,398 to 2,670 s each on 4 vCPUs (Intel Xeon).", "r²SCAN relaxation of the glass in our DFT code, 6 runs (110 atoms): 68 to 309 s each on 16 vCPUs (AMD EPYC, Intel Xeon).", "levels of the glass in our DFT code, once with HSE06 and twice with dielectric-dependent PBE0, 6 runs (110 atoms): 219 to 771 s each on 16 vCPUs (AMD EPYC, Intel Xeon)."]}